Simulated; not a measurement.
{"formula": "SnI2", "space_group": "C2/m", "property": "lattice thermal conductivity", "of": {"temperature_K": 600}, "method": {"name": "the phonons' Boltzmann equation with three-phonon, four-phonon and isotope scattering, and wave-like tunnelling between branches, on forces from r²SCAN+rVV10", "program": "The DFT code, phono3py 4.13 and FourPhonon 1.3, with our own scripts for the force constants", "known_error": "In our tests near 300 K, some in PBEsol, crystals that were too anharmonic for this method or had imaginary modes came out at 0.3 to 4 times the measured value."}, "notes": ["An element's sites are numbered in the order in which the structure lists them.", "Wavevectors q are in the reciprocal axes of the conventional cell.", "The values leave out spin–orbit coupling.", "The remaining notes are on the crystal's structure and ground state.", "The gap of a halide in r²SCAN+rVV10 is typically 25 to 35% too narrow, by our tests.", "With spin–orbit coupling a gap in r²SCAN+rVV10 is usually too narrow, so it needn't be nearer the real one than the gap without."], "caution": "Some of these results are doubtful; see the notes after them.", "values": {"conductivity_W_per_m_K": null}, "structure": {"cell": {"a": 14.224, "b": 4.447, "c": 10.924, "beta": 92.15}, "sites": [["Sn", "2a", 0, 0, 0], ["Sn", "4i", 0.267, 0, 0.308], ["I", "4i", 0.0787, 0, 0.7308], ["I", "4i", 0.3528, 0, 0.9224], ["I", "4i", 0.3604, 0, 0.5609]], "relaxed_in": "r²SCAN+rVV10", "starting_structure": "a calculated one from the Materials Project"}, "ground_state": {"method": "r²SCAN+rVV10", "program": "dft", "energy_above_hull_meV_per_atom": 0, "magnetic_order": "none"}, "notes_on_the_results": {"notes": ["The conductivity isn't settled, since in displacements as large as thermal motion's at 600 K the cubic forces are 36.0% of the harmonic ones, and we trust force constants of the lattice at rest only up to 30%. The fitted force constants give no imaginary phonon.", "Its phonons' widths are on average 29.5% of their frequencies, counting none as over 100%, where we trust this perturbation theory only up to 8%. Much of the heat would pass by tunnelling between modes, which this method overestimates in a crystal of weakly bound layers, chains or molecules. The solution itself came to 0.29 W/(m K), as a mean over directions. That and the figures below may be far off, and count as no values. In our tests, crystals that were too anharmonic mostly came out at 0.4 to 0.9 times their measured conductivities, but CuI at 4 times. The force constants were fitted to the forces in 158 randomly displaced supercells, with Born charges found by perturbation theory with r²SCAN.", "By direction, the solution came to 0.23 W/(m K) along a, 0.37 along b and 0.25 along c, and its principal values are 0.20, 0.28 and 0.37. The lowest lies 36° from the normal to b and c. The lowest isn't settled, since much of it is tunnelling between modes, which this method overestimates across weakly bound layers or chains.", "The heat capacity is 1.08 MJ/(m³ K). In displacements as large as classical thermal motion's, the cubic forces are 36% of the harmonic ones. The strongest bonds set that figure, which says little of a loosely held atom. Over all the modes, most of which carry little heat, the phonons' widths are on average 29.5% of their frequencies. Four-phonon collisions make 32% of the scattering of those that carry the heat.", "Half of the heat is carried by phonons below 22 cm⁻¹, and nine tenths below 81, in a spectrum that reaches 144. Half is carried by free paths of over 1.8 nm, in modes that hold 1.9% of the heat capacity. Half is carried by phonons that are faster than 1.1 km/s, and half by those that live longer than 1.8 ps. These medians follow whichever modes still carry the heat, so more scattering can raise them.", "By frequency, in steps of 20 cm⁻¹ from zero, the shares of the heat are 46, 31, 7, 6, 5 and 3%, with 2% above 120. By branch, counted from the lowest at each wavevector, the first 6 carry 22, 23, 18, 5, 3 and 4%, and the other 21 together 24%.", "These are the 8 modes with the largest shares of the heat on this mesh of 1,050 wavevectors, each with its number of equivalent wavevectors, its frequency, speed and lifetime, and their joint share: branch 3 at q = (0, 0, 1/7), ×2, 9 cm⁻¹, 2.1 km/s, 14 ps, 2.5%; branch 3 at q = (1/5, 0, 0), ×2, 10 cm⁻¹, 2.1 km/s, 13 ps, 2.5%; branch 3 at q = (0, 1/15, 0), ×2, 12 cm⁻¹, 2.4 km/s, 8.4 ps, 2.3%; branch 3 at q = (1/5, 1/15, 0), ×4, 17 cm⁻¹, 2.3 km/s, 4.4 ps, 1.8%; branch 2 at q = (0, 1/15, 0), ×2, 8 cm⁻¹, 1.6 km/s, 13 ps, 1.5%; branch 1 at q = (1/5, 1/15, 0), ×4, 8 cm⁻¹, 1.2 km/s, 13 ps, 1.4%; branch 2 at q = (1/5, 0, 0), ×2, 7 cm⁻¹, 1.5 km/s, 12 ps, 1.1%; branch 2 at q = (0, 0, 1/7), ×2, 6 cm⁻¹, 1.5 km/s, 13 ps, 1.1%. The modes nearest Γ also stand for the longer waves that the mesh misses, so their shares, and those of the lowest frequencies, depend on the mesh. The four-phonon rates are sampled at random, so the lifetime and share of a mode that is scattered mostly that way can be far off.", "It would be 19% higher without four-phonon scattering, the same with one isotope of each element, and the same by relaxation times, which treat every collision as resisting the flow. Tunnelling between modes gives 65% of it, or 0.19 W/(m K), which is left out of the shares of the heat above. Our own correction for the longest sound waves, which phono3py's mesh samples poorly, gives 4% of the conductivity. In grains of 100 nm, whose walls scatter every phonon, it is 0.28 W/(m K), or 97% as much. That includes 0.19 W/(m K) of tunnelling, which was calculated again with the walls' scattering added to the modes' widths. Of the heat in those grains, tunnelling aside, half is carried below 23 cm⁻¹ and nine tenths below 84, and the lowest three branches carry 61%. Tunnelling isn't calculated again for the mean values without four-phonon scattering and with one isotope of each element, but is held at 0.19 W/(m K).", "By the fitted force constants, the lowest optical mode at Γ is 17 cm⁻¹, moving the atoms mostly along b, with 50% of its kinetic energy on I (46% on I2) and 50% on Sn (38% on Sn2 and 11% on Sn1); and the lowest mode of the waves that double the cell, at q = (0, 0, 1/2), is 12 cm⁻¹, moving the atoms mostly along b, with 53% of its kinetic energy on Sn (53% on Sn2) and 47% on I (25% on I3 and 23% on I1). Under 40 cm⁻¹ the fit can be off by tens of cm⁻¹, and can hide a weak instability. A mode can be low because its atoms are heavy, so these shares needn't show which atom is held most loosely.", "At 600 K its phonons are strongly damped. Heat then also shifts their frequencies, which is left out, and can change the value by a third or more.", "A separate calculation of its harmonic spectrum, by frozen waves, found no imaginary mode at its own wavevectors."]}, "run_times": {"this_property": ["Drawing of randomly displaced supercells: 2 s on 4 vCPUs (AMD EPYC).", "r²SCAN+rVV10 single point, 162 runs: from 8 s (27 atoms, 2×2×2 k-mesh) to 39 s (45 atoms, 18 k-points) on 16 vCPUs (AMD EPYC), summing to 39 min.", "r²SCAN DFPT permittivity and Born charges with their ground state (9 atoms, 48 k-points, further k-points of its own for the field's response): 21 s on 16 vCPUs (AMD EPYC).", "phono3py and FourPhonon, phonon Boltzmann transport with three-phonon scattering and randomly sampled four-phonon processes, after a fit of force constants to given forces (9 atoms, 1,050 three-phonon q-points): 5.6 min on 16 vCPUs (Intel Xeon).", "Together these used 12 vCPU-hours."]}}